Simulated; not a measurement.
{"formula": "LaMg2AuSn", "space_group": "I4mm", "property": "electric field gradients and quadrupole couplings", "method": {"name": "r²SCAN", "program": "dft", "known_error": "These runs use's own PAW data, which differ from the ground state's."}, "notes": ["The gradients are for atoms at rest. Vzz is the tensor's principal value of largest size. A coupling is the size of eQVzz/h, for the isotope's tabulated quadrupole moment Q (Stone, IAEA, INDC(NDS)-0833, 2021).", "Spin–orbit coupling is left out, which can move the gradients at and beside Au and Sn. In our tests it moved some heavy elements' by next to nothing, and Bi's in Bi₂Se₃ by over half."], "caution": "Some of these results are doubtful; see the notes after them.", "values": {"sites": {"La": {"Vzz_1e21_V_per_m2": 9.47, "asymmetry": 0.0, "isotope": "139La", "quadrupole_coupling_size_MHz": 47.1, "highest_NQR_line_MHz": 10.1}, "Mg": {"Vzz_1e21_V_per_m2": 0.95, "asymmetry": 0.01, "isotope": "25Mg", "quadrupole_coupling_size_MHz": 4.59, "highest_NQR_line_MHz": 1.38}, "Au": {"Vzz_1e21_V_per_m2": -10.8, "asymmetry": 0.0, "Vzz_axis": "along c (towards a neighbouring Sn)", "isotope": "197Au", "quadrupole_coupling_size_MHz": 143, "highest_NQR_line_MHz": 71.7}, "Sn": {"Vzz_1e21_V_per_m2": 9.52, "asymmetry": 0.0}}}, "structure": {"cell": {"a": 4.488, "c": 12.33}, "sites": [["La", "2a", 0, 0, 0], ["Mg", "4b", 0, 0.5, 0.2502], ["Au", "2a", 0, 0, 0.373], ["Sn", "2a", 0, 0, 0.5947]], "relaxed_in": "r²SCAN", "starting_structure": "a calculated one from the Open Quantum Materials Database"}, "ground_state": {"method": "r²SCAN", "program": "dft", "energy_above_hull_meV_per_atom": 0, "magnetic_order": "none"}, "notes_on_the_results": {"notes": ["By Löwdin's projections in the DFT code, Au's d orbitals hold 9.74 electrons, and dxy + dx²−y² − (dxz + dyz)/2 − dz² is +0.02, with z along the axis of Vzz. These counts move charge from anions to cations, so they compare only between sites with like neighbours, and to about 0.03 electron. A positive imbalance makes Vzz more positive, but uneven p orbitals, which aren't counted, often outweigh it.", "The gradient at Au is less sure than the known error says. Those of linear gold(I) were 11 to 38% too small, and those of square-planar gold(III) up to 1.9 mm/s off, most of all where the measured one is near zero.", "At La, Mg and Sn, a coarser mesh of k-points may change the gradient by up to a quarter, or by 0.04 × 10²¹ V/m² where it is small."]}, "run_times": {"this_property": ["r²SCAN single point with electric field gradients (5 atoms, 3,200 k-points): 52 s on 4 vCPUs (Intel Xeon).", "r²SCAN single point with electric field gradients on a coarser k-mesh as a check (5 atoms, 1,600 k-points): 46 s on 4 vCPUs (Intel Xeon).", "r²SCAN single point (5 atoms, 800 k-points): 18 s on 4 vCPUs (AMD EPYC).", "Together these used 7.7 vCPU-minutes."]}}